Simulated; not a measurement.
{"formula": "Ag6AuZn2", "space_group": "C2/m", "property": "Mössbauer parameters", "of": {"nucleus": "197Au"}, "method": {"name": "r²SCAN", "program": "dft", "known_error": "Those of linear gold(I) were 11 to 38% too small, and those of square-planar gold(III) up to 1.9 mm/s off, most of all where the measured one is near zero."}, "notes": ["Spin–orbit coupling is left out, which can move the gradients at and beside Au. In our tests it moved some heavy elements' by next to nothing, and Bi's in Bi₂Se₃ by over half."], "structure": {"cell": {"a": 10.559, "b": 2.964, "c": 10.035, "beta": 107.99}, "sites": [["Ag", "4i", 0.0198, 0, 0.3522], ["Ag", "4i", 0.3121, 0, 0.4131], ["Ag", "4i", 0.3293, 0, 0.1248], ["Au", "2a", 0, 0, 0], ["Zn", "4i", 0.3502, 0, 0.794]], "relaxed_in": "r²SCAN", "starting_structure": "a calculated one from the Alexandria database"}, "values": {"sites": {"Au": {"isomer_shift_mm_per_s": null, "quadrupole_splitting_mm_per_s": -0.84, "Vzz_1e21_V_per_m2": -7.88, "asymmetry": 0.24, "Vzz_axis": "along b"}}}, "ground_state": {"method": "r²SCAN", "program": "dft", "energy_above_hull_meV_per_atom": 15, "magnetic_order": "none"}, "notes_on_the_results": {"notes": ["The parameters are for atoms at rest. Velocities are for the γ ray of 77.3 keV. The splitting has the sign of eQVzz, for the ground level's tabulated quadrupole moment Q of +547 mb (Stone, IAEA, INDC(NDS)-0833, 2021).", "At Au the isomer shift comes out as +2.04 mm/s.", "By Löwdin's projections in the DFT code, Au's d orbitals hold 9.79 electrons, and dxy + dx²−y² − (dxz + dyz)/2 − dz² is +0.01, with z along the axis of Vzz. These counts move charge from anions to cations, so they compare only between sites with like neighbours, and to about 0.03 electron. A positive imbalance makes Vzz more positive, but uneven p orbitals, which aren't counted, often outweigh it.", "The isomer shift is against a source in Pt, from the density at the nucleus by a straight line that is fitted to the measured shifts of 12 sites. It misses those by nearly a fifth of their range, so the shift isn't given as a value."]}, "run_times": {"this_property": ["r²SCAN single point with electric field gradients (9 atoms, 3,024 k-points): 89 s on 16 vCPUs (Intel Xeon).", "r²SCAN single point with electric field gradients on a coarser k-mesh as a check (9 atoms, 1,458 k-points): 23 s on 16 vCPUs (Intel Xeon).", "r²SCAN single point (9 atoms, 576 k-points): 13 s on 16 vCPUs (AMD EPYC).", "Together these used 33 vCPU-minutes."]}}